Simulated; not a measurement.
{"property": "core-level binding energies and their shifts (XPS)", "surface": "bare W(110)", "species": "N (nitrogen atom), adsorbed whole. It is bonded to 4 W of the surface.", "structure_from": "r²SCAN+rVV10 in our DFT code relaxed it, after a search with a learned potential. It's the lowest structure found in which the adsorbate stays whole, and its reactions, which may lead lower, weren't searched for. In that functional it lies at -6.96 eV from the clean slab and the free adsorbate.", "series": ["Core levels after adsorption of single atoms on bare W(110), changing the element", "Core levels after adsorption of NHx on bare W(110), changing the number of H", "Core levels after adsorption of N on the close-packed faces of bare metals, changing the metal", "Core levels after adsorption of N on the metals, nitrides and oxides that meet in selective deposition, changing the surface"], "slab": "The slab was cut from the bulk crystal, with 4 atomic layers. The lowest 2 are held at the bulk's places. Here its cell has 64 W and N in all, on 1.13 nm², which makes 0.88 of the added species per nm².", "definition": "A binding energy is the energy that takes one electron out of that atom's core shell, with the other electrons relaxed and the nuclei held, as in the main line of an X-ray photoelectron spectrum (XPS). It counts from the Fermi level. For a shift from a gas, the clean face's work function is added. A shift is this line less the other, so that a positive one is a higher binding energy. Its initial-state part is the change in the depth of the shell's Kohn–Sham level without a hole, and its final-state part is the rest, which is negative where the hole is better screened. Satellites, multiplets and vibrations are left out.", "method": "Plane-wave PAW DFT in VASP 6.6.1, in r²SCAN, RPBE and PBEsol, all on that one structure, with a cutoff of 450 eV, real-space projectors, Gaussian smearing of 0.15 eV, a Γ-centred 3×3 mesh, and the Coulomb kernel cut off across the vacuum. The PAW files are W_sv_GW and N_GW. Each energy is the difference of two self-consistent total energies, with and without the hole (ΔSCF). The hole is spherical and has no spin, and the rest of the core is frozen. The runs have no spin. The electron goes to the Fermi level. Our own classical correction, for a charge and its mirror image with the calculated dipole, takes out the repulsion of the hole's periodic images. Charges are Bader's, from critic2, and count the hole's own. They're only a rough guide to a shift, since a hole makes its atom's basin swell, and the border between two atoms of one element moves easily. So a species' gain of Bader electrons overstates what the hole draws from the slab, most of all where its atom is bonded to the surface. A bond here is a distance within about 0.4 Å of the sum of two covalent radii.", "scale": "The calculation gives only differences, so each functional is made to match one measured line of each element, which no shift depends on: N 1s at 405.52 eV in NH3 gas (as given by Jana and Herbert, 2023); W 4f7/2 at 31.4 eV from the Fermi level in tungsten (as given by the X-Ray Data Booklet).", "known_errors": "Our lab check was on faces of metals, clean and with atoms or small molecules. r²SCAN missed 19 measured shifts of the substrate's own top atoms by 0.07 eV on average, or 20% of their mean size (RPBE by 0.06 eV and PBEsol by 0.06 eV), and by 0.1 at most, and had the right sign in 15 of the 15 of 0.2 eV or more. It missed 34 binding energies by 0.20 eV on average, or 0.05% (RPBE by 0.26 eV and PBEsol by 0.27 eV), and by 0.7 at most. In a change of those from one species or surface to another it missed by 0.29 eV, or 23% of the changes' mean size. That met our own marks. It had no case like this one, with such a species on this sort of substrate, so these values' errors may be larger. On the molecules by which we chose the PAW files, r²SCAN's shifts differed on average from those of all-electron PySCF, whose whole core relaxes, by 0.04 eV for N (1%; 8 molecules; 0.02 eV in the final-state part alone) and 0.07 eV for W (1%; 4 molecules; 0.03 eV in the final-state part alone). In tests on Al, Cu or Ru, a line moved by 0.02 eV on average and 0.07 at most with the holes twice as far apart, at the same coverage (6 holes, in PBEsol); by 0.01 eV on average and 0.02 at most with a finer k-mesh (6 holes, in PBEsol); by 0.04 eV on average and 0.14 at most with a cutoff of 600 eV and exact projectors (6 holes, in r²SCAN). At the top of a tall species the holes' distance moved one by 0.11 eV. No thicker slab of a metal was tested. No shift of a surface species from a free molecule was checked against measurements, and such a one also has the error of the face's vacuum level. The lines are for this coverage, and include the field of the species in the other cells. In three PBEsol tests outside metals, a quarter of the coverage moved a line by 0.14 to 0.37 eV, or 14 to 27% of the species' change to the vacuum level. A line also depends on its structure: bonds 0.02 Å shorter moved one molecule's Hf 4f by 0.22 eV.", "substrate": {"about": "Its own lines are of a hole in a supercell of 64 atoms of the bulk crystal, at the slab's calculated lattice. The scales' crystals have lattices of their own, so even a pure metal's line can differ a little from the one that sets its scale.", "binding_energy_eV": {"W 4f7/2": {"r²SCAN": 31.39, "RPBE": 31.39, "PBEsol": 31.39}}, "clean_face's_work_function_eV": {"r²SCAN": 4.92, "RPBE": 4.68, "PBEsol": 4.92}, "work_function_with_the_species_in_r²SCAN_eV": 4.92}, "lines": [{"line": "N 1s", "atom": "N1", "which_is": "N, bonded to 4 W of the surface", "atoms_like_it_with_itself": 1, "bond_lengths_ang": {"surface W": [1.95, 1.95, 2.48, 2.48]}, "height_over_the_clean_face's_outermost_heavy_atom_ang": 1.1, "binding_energy_eV": {"r²SCAN": 396.68, "RPBE": 396.78, "PBEsol": 396.99}, "shifts": [{"from": "free NH3's N bonded to 3 H", "eV": {"r²SCAN": -3.92, "RPBE": -4.06, "PBEsol": -3.61}, "initial-state_part_in_r²SCAN_eV": 1.71, "final-state_part_in_r²SCAN_eV": -5.63}], "in_r²SCAN": {"bader_charge_without_and_with_the_hole_e": [-1.33, -1.2], "species'_gain_of_bader_electrons_with_the_hole": 0.87, "correction_for_the_hole's_images_already_included_eV": 0.0}}, {"line": "W 4f7/2", "atom": "W2", "which_is": "surface W bonded to 10 W, and to N of the species", "atoms_like_it_with_itself": 4, "bond_lengths_ang": {"W": "2.73 to 3.23", "species N": [1.95]}, "height_over_the_clean_face's_outermost_heavy_atom_ang": 0.0, "binding_energy_eV": {"r²SCAN": 31.41, "RPBE": 31.39, "PBEsol": 31.39}, "shifts": [{"from": "the substrate's own line", "eV": {"r²SCAN": 0.02, "RPBE": 0.0, "PBEsol": 0.0}, "initial-state_part_in_r²SCAN_eV": 0.08, "final-state_part_in_r²SCAN_eV": -0.06}], "in_r²SCAN": {"bader_charge_without_and_with_the_hole_e": [0.4, -0.17], "range_of_the_like_atoms'_initial-state_shifts_from_this_one_eV": [0.0, 0.07], "correction_for_the_hole's_images_already_included_eV": 0.0}}], "agreement_of_the_functionals": {"shifts_whose_sign_they_agree_on": 1, "shifts_whose_sign_they_disagree_on": 0, "other_shifts_within_0.1_eV_of_zero_in_one_or_more": 1, "their_mean_span": "0.23 eV, or 12% of the shifts' mean size"}, "clean_face's_top_atoms'_binding_energies_in_r²SCAN_eV": ["W bonded to 10 W, 0.0 Å deep: 31.16", "W bonded to 14 W, 2.2 Å deep: 31.40"], "structure": {"about": "In Å, with z along the outward normal. The atoms with lines are numbered, and the rest of the species and the slab's nearest atoms follow.", "cell_ang": [[10.951, 0.0, 0.0], [-3.65, 10.325, 0.0], [0.0, 0.0, 18.0]], "atoms": ["N1 0.00 0.00 0.00", "W2 -0.93 -1.32 -1.09", "W 0.93 1.32 -1.09", "W -1.83 1.29 -1.08", "W 1.82 -1.29 -1.08", "W -1.84 -2.60 -3.32", "W 0.00 -3.88 -1.14", "W -3.66 -1.29 -1.14", "W 0.00 0.00 -3.31", "W -2.73 -0.01 -3.28", "W 0.90 -2.58 -3.28", "W -2.74 -3.88 -1.14"]}, "run_times": ["the ground state of a slab in VASP, in PBEsol and then RPBE and then r²SCAN (65 atoms): 1,846 s on 16 vCPUs (AMD EPYC).", "a core hole of a slab in VASP, in PBEsol and then RPBE and then r²SCAN, 2 runs (65 atoms): 4,615 to 4,855 s each on 16 vCPUs (AMD EPYC)."]}